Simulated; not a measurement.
{"formula": "Sc5VN6", "space_group": "C2/m", "property": "electric field gradients and quadrupole couplings", "method": {"name": "r²SCAN", "program": "dft", "known_error": "In our tests on 74 crystals, none a known magnet or with a U, 83 quadrupole couplings lay typically 10% from the measured ones, but small ones can be far off, and in four salts with nearly degenerate d orbitals Fe's Mössbauer splittings were mostly 1.6 to 3 times too large."}, "notes": ["The gradients are for atoms at rest. Vzz is the tensor's principal value of largest size. A coupling is the size of eQVzz/h, for the isotope's tabulated quadrupole moment Q (Stone, IAEA, INDC(NDS)-0833, 2021). A site's number counts its element's sites in the structure's order.", "The gradients are those of the magnetic state, whose order, uneven filling of the orbitals or slight distortion can give a site a gradient or an asymmetry that the structure's symmetry forbids. Where it makes a site's atoms differ, the largest is given. An NQR line leaves out the hyperfine field of that order, which would split it.", "The remaining notes are on the crystal's structure and ground state.", "r²SCAN can give a metal moments that are too large, or that the real one lacks, and can choose the wrong order."], "caution": "Some of these results are doubtful; see the notes after them.", "structure": {"cell": {"a": 5.45, "b": 9.379, "c": 5.448, "beta": 109.95}, "sites": [["Sc", "2a", 0, 0, 0], ["Sc", "4g", 0, 0.3351, 0], ["Sc", "4h", 0, 0.1659, 0.5], ["V", "2d", 0, 0.5, 0.5], ["N", "4i", 0.2526, 0, 0.7501], ["N", "8j", 0.2425, 0.338, 0.743]], "relaxed_in": "r²SCAN", "starting_structure": "a calculated one from the Alexandria database"}, "values": {"sites": {"Sc1": {"Vzz_1e21_V_per_m2": 1.31, "asymmetry": 0.12, "isotope": "45Sc", "quadrupole_coupling_size_MHz": 6.95, "highest_NQR_line_MHz": 1.49}, "Sc2": {"Vzz_1e21_V_per_m2": -0.5, "asymmetry": 0.01, "isotope": "45Sc", "quadrupole_coupling_size_MHz": 2.68, "highest_NQR_line_MHz": 0.574}, "Sc3": {"Vzz_1e21_V_per_m2": 0.64, "asymmetry": 0.1, "isotope": "45Sc", "quadrupole_coupling_size_MHz": 3.39, "highest_NQR_line_MHz": 0.725}, "V": {"Vzz_1e21_V_per_m2": -3.47, "asymmetry": 0.85, "Vzz_axis": "towards a neighbouring N", "isotope": "51V", "quadrupole_coupling_size_MHz": 4.36, "highest_NQR_line_MHz": 0.862}, "N1": {"Vzz_1e21_V_per_m2": 1.82, "asymmetry": 0.4, "isotope": "14N", "quadrupole_coupling_size_MHz": 0.899, "highest_NQR_line_MHz": 0.765}, "N2": {"Vzz_1e21_V_per_m2": 1.42, "asymmetry": 0.27, "isotope": "14N", "quadrupole_coupling_size_MHz": 0.703, "highest_NQR_line_MHz": 0.575}}}, "ground_state": {"method": "r²SCAN", "program": "dft", "energy_above_hull_meV_per_atom": 36, "magnetic_order": "antiferromagnetic"}, "notes_on_the_results": {"notes": ["At V, a coarser mesh of k-points changes the gradient by 7%.", "By Löwdin's projections, V's d orbitals hold 3.49 electrons, and dxy + dx²−y² − (dxz + dyz)/2 − dz² is −0.36, with z along the axis of Vzz. These counts move charge from anions to cations, so they compare only between sites with like neighbours, and to about 0.03 electron. A positive imbalance makes Vzz more positive, but uneven p orbitals, which aren't counted, often outweigh it.", "At Sc1, Sc2, Sc3, N1 and N2, a coarser mesh of k-points may change the gradient by up to a quarter, or by 0.04 × 10²¹ V/m² where it is small.", "Where the asymmetry is near 1, Vzz's sign and axis say little."]}, "run_times": {"this_property": ["r²SCAN single point with electric field gradients, 2 runs (24 atoms, spin-polarised): 81 s (360 k-points) and 3.1 min (780 k-points) on 16 vCPUs (AMD EPYC).", "r²SCAN single point (24 atoms, 400 k-points, spin-polarised): 2.4 min on 16 vCPUs (AMD EPYC).", "Together these used 1.8 vCPU-hours."]}}